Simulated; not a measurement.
{"formula": "Ga2SnSe4", "space_group": "Cccm", "property": "dielectric response", "method": {"name": "r²SCAN perturbation theory for the field, and r²SCAN+rVV10 finite displacements for the vibrations, at 0 K", "program": "dft", "known_error": "In our tests against measurements, in r²SCAN, electronic permittivities of main-group and closed-shell compounds were typically 4% too high (65 crystals)."}, "notes": ["The indices and the reflectance, at normal incidence, hold well below the gap and above the vibrations, and the polarisability is by Clausius and Mossotti's relation. A single permittivity is a mean over directions, and the single index and the reflectance follow from the mean electronic permittivity. The principal indices are listed lowest first, and the birefringence is their spread.", "Tensors have x along a and y in the plane of a and b, and a Born tensor is that of the atom at its site's listed position, with a row for each direction of the field. An element's sites are numbered in the structure's order.", "The listed frequencies are harmonic, at Γ and transverse, with each degenerate set given once, and a negative one is imaginary. Stability away from Γ wasn't calculated.", "The values leave out spin–orbit coupling.", "The remaining notes are on the crystal's structure and ground state.", "The gap in r²SCAN+rVV10 is typically 20 to 30% too narrow, by our tests."], "values": {"static_permittivity": null, "electronic_permittivity": 9.68, "ionic_permittivity": null, "refractive_index": 3.11, "principal_refractive_indices": [3.045, 3.134, 3.155], "birefringence": 0.109, "reflectance_below_the_gap": 0.264, "electronic_polarisability_Å3_per_formula_unit": 31.5, "static_permittivity_tensor": null, "electronic_permittivity_tensor": [[9.27, 0, 0], [0, 9.95, 0], [0, 0, 9.82]], "born_charges_e": [{"site": "Ga", "mean": 2.68, "tensor": [[3.7, -0.8, 0], [0, 2.23, 0], [0, 0, 2.1]]}, {"site": "Sn", "mean": 5.0, "tensor": [[3.15, 0, 0], [0, 5.96, 0], [0, 0, 5.88]]}, {"site": "Se1", "mean": -2.59, "tensor": [[-2.69, -0.8, 0], [-1.29, -2.67, 0], [0, 0, -2.4]]}, {"site": "Se2", "mean": -2.59, "tensor": [[-2.59, 0.55, 0], [0.38, -2.54, 0], [0, 0, -2.64]]}], "infrared_active_frequencies_cm-1": [-37, 2, 28, 53, 58, 115, 116, 116, 170, 172, 211, 213, 246, 248, 252], "permittivity_that_each_adds": null, "other_optical_frequencies_cm-1": [-48, -37, 62, 76, 78, 79, 89, 92, 94, 98, 103, 110, 119, 154, 154, 200, 201, 204, 210, 215, 216, 266, 289, 290], "highest_polar_longitudinal_frequency_cm-1": 278}, "structure": {"cell": {"a": 6.26, "b": 10.628, "c": 10.673}, "sites": [["Ga", "8l", 0.0017, 0.2622, 0], ["Sn", "4a", 0, 0, 0.25], ["Se", "8k", 0.25, 0.25, 0.1736], ["Se", "8l", 0.2325, 0.9227, 0]], "relaxed_in": "r²SCAN+rVV10", "starting_structure": "a calculated one from the Alexandria database"}, "ground_state": {"method": "r²SCAN+rVV10", "program": "dft", "energy_above_hull_meV_per_atom": 38, "magnetic_order": "none"}, "notes_on_the_results": {"notes": ["The static permittivity is too unsure to count as a result. A vibration at Γ is imaginary, at 48i cm⁻¹, so in r²SCAN+rVV10 the crystal would distort, unless zero-point motion or heat holds it. The ions' response holds only at a minimum. Moving the atoms along the vibration at 48i cm⁻¹ would lower the space group to C2/c. From the electrons and the real vibrations alone, the static permittivity would be 6849 along a, 15.8 along b and 143 along c, with a mean of 2336. That leaves out a polar vibration that came out imaginary or at zero, so a real crystal's value may be far higher for a field along that vibration's dipole.", "The lowest optical vibration's kinetic energy is 93% Sn, and the highest one's 62% Ga and 38% Se.", "The structure's symmetry forbids piezoelectricity."]}, "run_times": {"this_property": ["r²SCAN+rVV10 finite-difference Γ-point phonons with their ground state (14 atoms, 48 k-points): 2.0 min on 16 vCPUs (Intel Xeon).", "r²SCAN DFPT permittivity and Born charges with their ground state (14 atoms, 48 k-points, 144-point k-mesh for the density and further k-points of its own for the field's response): 2.0 min on 16 vCPUs (AMD EPYC).", "Together these used 63 vCPU-minutes."]}}